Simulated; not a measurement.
{"formula": "VPd2Pt8", "space_group": "C2/m", "property": "Bader charges", "method": {"name": "r²SCAN, with Bader's analysis of the density", "program": "our DFT code", "known_error": "In our tests on over 100 crystals, our DFT code's and VASP's mean charges of an element differed by 0.01 e in the median, and by about 0.3 e at most, in perchlorates, where our DFT code's match a calculation with all the electrons."}, "notes": ["Sites are numbered by element in the order of the structure's list, and are given only where an element's atoms differ by 0.05 e or more.", "A Bader charge is not an oxidation state: in a salt it's usually smaller, and in an alloy it also counts how the atoms share the space.", "Our own script averages the atoms' charges, and gives any maximum of the density on a bond between two like atoms of a non-metal or metalloid to those atoms.", "Electrons between the atoms, as in an electride, count as an atom's unless the density has a maximum there.", "The values leave out spin–orbit coupling."], "caution": "The crystal's structure or ground state is in some doubt; see the notes after the results.", "structure": {"cell": {"a": 14.123, "b": 3.893, "c": 6.215, "beta": 105.34}, "sites": [["V", "2a", 0, 0, 0], ["Pd", "4i", 0.276, 0, 0.3681], ["Pt", "4i", 0.0887, 0, 0.4371], ["Pt", "4i", 0.1791, 0, 0.9111], ["Pt", "4i", 0.3685, 0, 0.8286], ["Pt", "4i", 0.4554, 0, 0.269]], "relaxed_in": "r²SCAN", "starting_structure": "a calculated one from the Alexandria database"}, "values": {"mean_charges_e": {"V": 1.48, "Pd": 0.11, "Pt": -0.21}, "charges_of_unlike_sites_e": {"Pt1": -0.19, "Pt2": -0.19, "Pt3": -0.25, "Pt4": -0.22}, "mean_basin_volumes_Å3": {"V": 8.7, "Pd": 14.0, "Pt": 16.0}}, "ground_state": {"method": "r²SCAN", "program": "our DFT code", "energy_above_hull_meV_per_atom": 4, "magnetic_order": "ferrimagnetic", "kind_of_order_is_decided_in_this_method": false}, "notes_on_the_results": {"notes": ["The remaining notes are on the crystal's structure and ground state.", "The magnetic order is undecided, since the lowest states are too close to rank with confidence. DFT often gives a metal weak moments that the real one lacks, so this one's may not be real."]}, "run_times": {"this_property": ["Our DFT code, r²SCAN single point with Bader charges (11 atoms, 640 k-points, spin-polarised): 4.5 min on 32 vCPUs (AMD EPYC)."]}}